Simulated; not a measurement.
{"material": "amorphous Sn₇₃Zn₂₀W₇ oxide", "family": "amorphous oxide semiconductors", "design": {"base": "Sn", "second": "W", "second_percent": 7, "third": "Zn", "third_percent": 20, "fourth": null, "fourth_percent": 0}, "nominal_atomic_percent": {"O": 65.16, "Sn": 25.44, "W": 2.44, "Zn": 6.97}, "method": "One cell of this glass, which learned potentials quenched from the melt and DFT then relaxed. One cell's values scatter about the glass's. Springs kept the hot anions from pairing. So fast a quench leaves more disorder than a real glass has, and the composition may really crystallise or unmix. VASP then calculated the cells in r²SCAN+rVV10 at one k-point, without spin. A cell counts as relaxed if no force is over 0.15 eV/Å. A learned potential proposes how the ions follow a strain or a field, and directions in which it slides are pinned. That can leave one cell's modulus a fifth too high. The moduli are Voigt's averages, an upper bound. Neighbours are counted within 1.32 times the cation's usual distance to its three nearest anions, and their means are over the cations. The mean bond length averages each kind of bond's median. The formation energy is from the elements' crystals and molecules, whose runs had their own cutoff and k-meshes, with no correction. The electrons' responses are plain r²SCAN's. ε∞ is from our DFT code, by perturbation theory on a 3×3×3 mesh, with the cells as VASP had relaxed them. The ions' part of κ is VASP's, with Born charges from a finite field at one k-point. The spectrum is VASP's, of independent electrons on a 3×3×3 mesh, with the empty bands raised by HSE06's shift. Tauc's line is fitted where α is 30,000 to 200,000 per cm, and no gap is given where it ends well below the cells' lowest transitions. The index is at 633 nm, from our DFT code's ε∞, with that spectrum's dispersion.", "check_against_measurements": {"summary": "Against measurements on dense films and bulk glasses of oxides and oxynitrides, this method's mean error, and its root-mean-square error in a change, were: density 1% low and 5% (45 cases); Young's modulus 18% low and 21% (29 cases); index 1% high and 3% (34 cases); dielectric constant κ 3% low and 37% (76 cases); Tauc gap 13% low and 23% (31 cases, and 1 with no value). Over amorphous materials of all sorts, they were 1% high and 2% for 50 bond lengths, and 1% high and 13% for 53 coordination numbers. No formation energy or thermal conductivity was compared. Those cases had ε∞ from VASP's finite field at one k-point, so the index and κ with our DFT code's ε∞ haven't been compared with measurements.", "properties": {"density": {"bar": "met", "least_change_taken_as_resolved": "12%"}, "Young's modulus": {"bar": "missed, with an error in a change of 21% (23% among films), against a bar of 11% and 64% for predicting no change", "least_change_taken_as_resolved": "26%"}, "refractive index": {"bar": "missed, with an error in a change of 4.1% among films, against a bar of 3.5% and 19% for predicting no change", "least_change_taken_as_resolved": "7%"}, "dielectric constant κ": {"bar": "missed, with an error in a change of 37% (45% among films), against a bar of 15% and 90% for predicting no change", "least_change_taken_as_resolved": "57%"}, "mean bond length": {"bar": "missed, with an error in a change of 2.7% among films, against a bar of 2% and 22% for predicting no change", "least_change_taken_as_resolved": "4%"}, "mean coordination number": {"bar": "missed, with an error in a change of 13% (15% among films), against a bar of 10% and 69% for predicting no change", "least_change_taken_as_resolved": "17%"}}}, "atoms_in_the_cell": {"O": 66, "Sn": 25, "W": 3, "Zn": 7}, "density_g_per_cm3": 6.617, "youngs_modulus_gpa": 132.138, "mean_coordination": 5.571, "mean_bond_length_angstrom": 2.039, "formation_energy_ev_per_atom": -1.782, "static_dielectric_constant": 17.684, "refractive_index": 2.153, "tauc_gap_ev": 2.788, "bulk_modulus_gpa": 93.753, "shear_modulus_gpa": 52.224, "electronic_dielectric_constant": 4.396, "hse06_gap_between_levels_at_gamma_ev": 2.281, "failures": [], "structure_from_the_learned_potential": {"cubic_cell_side_angstrom": 10.834, "positions_angstrom": {"O": [[2.711, 3.911, 10.073], [9.367, 3.139, 8.921], [9.384, 6.065, 7.934], [10.76, 8.118, 8.918], [8.153, 9.263, 7.429], [8.23, 3.298, 1.424], [1.761, 1.628, 1.212], [10.439, 8.515, 0.78], [0.279, 3.296, 3.483], [7.073, 4.475, 7.402], [2.199, 9.186, 0.968], [2.064, 4.738, 1.576], [1.843, 6.919, 10.643], [4.567, 6.15, 7.702], [9.76, 2.392, 6.099], [8.108, 9.368, 9.902], [10.413, 8.038, 5.884], [2.304, 7.061, 6.827], [1.327, 5.535, 8.584], [7.196, 2.829, 4.874], [7.742, 7.206, 0.888], [0.194, 6.263, 2.929], [0.018, 3.326, 0.138], [7.523, 1.146, 7.09], [4.889, 8.914, 10.426], [5.655, 8.556, 2.285], [3.521, 0.809, 7.57], [5.397, 4.49, 5.27], [9.477, 8.601, 3.524], [4.461, 9.022, 7.25], [3.67, 2.201, 2.98], [0.788, 10.589, 10.06], [1.027, 10.767, 3.225], [6.011, 10.655, 8.739], [3.751, 6.639, 1.942], [4.245, 10.086, 4.521], [8.532, 5.685, 2.875], [1.884, 9.964, 5.893], [7.358, 10.303, 1.609], [2.539, 8.772, 9.098], [1.55, 1.665, 5.472], [9.991, 5.792, 0.212], [2.868, 3.776, 6.853], [1.99, 8.035, 4.023], [4.521, 5.921, 10.205], [0.479, 5.176, 5.619], [4.337, 10.774, 1.702], [9.106, 1.247, 3.22], [5.091, 3.254, 8.505], [8.767, 4.98, 5.505], [3.518, 0.951, 10.111], [7.086, 7.461, 5.684], [9.774, 0.441, 8.377], [1.158, 1.956, 8.355], [4.616, 2.842, 0.639], [6.299, 1.456, 2.744], [5.451, 4.53, 2.409], [7.063, 4.798, 10.525], [4.855, 1.901, 5.408], [4.376, 7.004, 5.016], [9.933, 1.02, 0.837], [7.826, 1.186, 10.074], [6.84, 7.108, 8.824], [2.776, 4.785, 4.284], [9.895, 10.587, 5.52], [7.294, 10.327, 4.695]], "Sn": [[5.449, 3.024, 3.805], [0.312, 6.544, 7.1], [6.68, 8.802, 0.463], [2.195, 6.223, 3.065], [0.169, 1.0, 6.805], [9.481, 7.189, 1.911], [5.966, 5.145, 8.906], [1.058, 5.017, 10.61], [10.659, 1.61, 9.857], [8.76, 7.76, 8.803], [8.353, 1.276, 5.091], [8.505, 8.781, 5.41], [0.172, 1.544, 2.518], [3.998, 4.798, 0.961], [0.439, 9.309, 4.388], [8.928, 4.121, 10.572], [5.855, 10.318, 3.189], [7.984, 1.34, 1.468], [9.986, 4.844, 4.04], [3.748, 5.363, 5.964], [4.049, 10.165, 8.947], [3.3, 0.729, 5.557], [2.999, 6.762, 8.913], [3.179, 2.634, 8.572], [3.311, 8.496, 5.627]], "W": [[1.012, 8.887, 10.512], [3.563, 1.498, 1.256], [7.757, 0.126, 8.606]], "Zn": [[7.082, 5.209, 1.689], [1.536, 3.572, 5.287], [8.993, 4.015, 7.192], [6.01, 7.91, 7.229], [6.99, 5.533, 5.565], [3.91, 8.478, 1.368], [6.044, 2.856, 6.762]]}}, "structure_relaxed_by_dft": {"cubic_cell_side_angstrom": 10.809, "positions_angstrom": {"O": [[2.708, 3.896, 10.064], [9.329, 3.113, 8.906], [9.366, 6.035, 7.955], [10.747, 8.11, 8.881], [8.135, 9.236, 7.42], [8.217, 3.295, 1.434], [1.756, 1.647, 1.221], [10.42, 8.503, 0.771], [0.255, 3.29, 3.476], [7.059, 4.462, 7.386], [2.197, 9.189, 0.967], [2.052, 4.721, 1.585], [1.833, 6.916, 10.619], [4.56, 6.131, 7.678], [9.762, 2.394, 6.085], [8.089, 9.375, 9.882], [10.375, 8.015, 5.873], [2.297, 7.057, 6.82], [1.326, 5.509, 8.566], [7.226, 2.866, 4.817], [7.757, 7.195, 0.83], [0.194, 6.258, 2.91], [0.019, 3.319, 0.134], [7.502, 1.162, 7.059], [4.876, 8.891, 10.386], [5.662, 8.506, 2.288], [3.496, 0.81, 7.544], [5.386, 4.474, 5.262], [9.443, 8.585, 3.509], [4.448, 9.002, 7.225], [3.661, 2.151, 3.013], [0.794, 10.586, 10.023], [1.024, 10.732, 3.212], [5.985, 10.638, 8.698], [3.74, 6.627, 1.934], [4.233, 10.057, 4.506], [8.495, 5.692, 2.882], [1.863, 9.95, 5.893], [7.343, 10.274, 1.602], [2.533, 8.76, 9.069], [1.546, 1.66, 5.436], [9.965, 5.788, 0.214], [2.865, 3.753, 6.833], [1.973, 8.015, 4.017], [4.508, 5.905, 10.183], [0.516, 5.208, 5.575], [4.332, 10.715, 1.704], [9.09, 1.225, 3.209], [5.086, 3.234, 8.514], [8.772, 5.026, 5.523], [3.519, 0.944, 10.105], [7.044, 7.454, 5.641], [9.744, 0.439, 8.351], [1.152, 1.962, 8.332], [4.621, 2.824, 0.673], [6.283, 1.447, 2.739], [5.421, 4.519, 2.422], [7.04, 4.787, 10.511], [4.896, 1.866, 5.412], [4.344, 6.982, 4.969], [9.901, 1.013, 0.827], [7.771, 1.194, 10.059], [6.824, 7.093, 8.814], [2.788, 4.742, 4.26], [9.869, 10.565, 5.508], [7.272, 10.308, 4.687]], "Sn": [[5.439, 3.012, 3.805], [0.303, 6.532, 7.093], [6.661, 8.777, 0.456], [2.197, 6.203, 3.073], [0.186, 0.982, 6.782], [9.457, 7.184, 1.908], [5.95, 5.129, 8.886], [1.057, 5.011, 10.596], [10.628, 1.61, 9.828], [8.744, 7.737, 8.824], [8.341, 1.286, 5.078], [8.477, 8.766, 5.4], [0.17, 1.538, 2.51], [3.985, 4.777, 0.961], [0.43, 9.286, 4.384], [8.905, 4.118, 10.549], [5.847, 10.282, 3.184], [7.959, 1.335, 1.464], [9.957, 4.85, 4.036], [3.737, 5.344, 5.944], [4.035, 10.149, 8.918], [3.302, 0.742, 5.523], [2.994, 6.752, 8.891], [3.17, 2.633, 8.554], [3.297, 8.48, 5.609]], "W": [[1.018, 8.878, 10.477], [3.558, 1.474, 1.257], [7.738, 0.131, 8.584]], "Zn": [[7.059, 5.174, 1.708], [1.518, 3.561, 5.26], [8.972, 3.991, 7.174], [6.004, 7.9, 7.215], [6.973, 5.523, 5.54], [3.899, 8.464, 1.367], [6.05, 2.823, 6.776]]}}, "run_times": ["r²SCAN response to a field in our DFT code, 4 runs (100 to 101 atoms): 29 to 33 s each on one H100."]}